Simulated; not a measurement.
{"formula": "V3S5", "space_group": "P1", "property": "a calculation that gave no result", "of": {"calculation": "a slab", "settings": {"faces": 3, "most_electrons": 3000, "hybrid_electrons": 1200, "states": true, "thickness": 12, "hybrid": true}, "face": "(1 -1 1)", "cut": "1 of 2"}, "method": {"name": "a slab, for the crystal as relaxed in r²SCAN", "program": "dft"}, "notes": ["Those differ slightly, which adds to the error of any difference between the runs, and can by itself fail a check.", "The remaining notes are on the crystal's structure and ground state.", "r²SCAN can choose the wrong magnetic order, or give one to a crystal that really has none."], "caution": "The crystal's structure or ground state is in some doubt; see the notes after the results.", "structure": {"cell": {"a": 5.58, "b": 7.111, "c": 7.831, "alpha": 110.8, "beta": 97.17, "gamma": 104.93}, "sites": [["V", "1a", 0, 0, 0], ["V", "1a", 0.0706, 0.2906, 0.8007], ["V", "1a", 0.199, 0.3956, 0.3934], ["V", "1a", 0.4132, 0.8019, 0.7985], ["V", "1a", 0.6073, 0.1938, 0.1935], ["V", "1a", 0.7992, 0.5981, 0.5958], ["S", "1a", 0.0444, 0.652, 0.8917], ["S", "1a", 0.1025, 0.9419, 0.7042], ["S", "1a", 0.241, 0.0559, 0.2922], ["S", "1a", 0.3029, 0.3407, 0.1008], ["S", "1a", 0.4331, 0.4503, 0.6921], ["S", "1a", 0.4956, 0.7369, 0.498], ["S", "1a", 0.6396, 0.852, 0.0928], ["S", "1a", 0.7032, 0.1454, 0.8996], ["S", "1a", 0.8427, 0.2525, 0.4946], ["S", "1a", 0.9007, 0.5402, 0.3026]], "relaxed_in": "r²SCAN", "starting_structure": "a guess, made by putting other elements into another crystal's structure, and relaxing or resizing it with learned potentials"}, "ground_state": {"method": "r²SCAN", "program": "dft", "energy_above_hull_meV_per_atom": 56, "magnetic_order": "antiferromagnetic"}, "notes_on_the_results": {"notes": ["The slab of (1 -1 1) gave no values. A run needed more time or memory than it was given.", "The remaining notes are on the crystal's structure and ground state.", "Another structure of this formula, one from the Materials Project in space group P-1, lies 30 meV per atom below the crystal.", "Calculated moments can open a gap as narrow as this crystal's in one that is really a metal, as r²SCAN's do in TaSe₂, though a real gap may also be wider."]}, "run_times": {"this_calculation": ["The learned potential PET-OMat, first guess at the structure, which DFT may not use (32 atoms): 17 s on 4 vCPUs (AMD EPYC).", "The learned potential PET-OMat, screening and relaxations of candidate slabs, 5 runs: from 9 s (at most 96 atoms) to 5.4 min (at most 96 atoms, 12 faces) on 16 vCPUs, summing to 14 min.", "r²SCAN single point, with its SCF unconverged (96 atoms, 12 k-points, spin-polarised, cell with vacuum): 52 min on 16 vCPUs (AMD EPYC).", "r²SCAN single point, with its SCF unconverged, 7 runs (spin-polarised, cell with vacuum): from 1.9 h (288 atoms, 4 k-points) to 4.6 h (160 atoms, 28 k-points) on 32 vCPUs, summing to 21 h.", "r²SCAN single point, 3 runs (spin-polarised, cell with vacuum): from 64 min (160 atoms, 8 k-points) to 3.6 h (288 atoms, 4 k-points) on 32 vCPUs (AMD EPYC), summing to 5.9 h.", "r²SCAN single point, 2 runs (64 atoms, spin-polarised, cell with vacuum): 5.7 min (6 k-points) and 59 min (35 k-points) on 16 vCPUs (AMD EPYC).", "r²SCAN single point, 5 runs (spin-polarised): from 55 s (32 atoms, 64 k-points) to 7.4 min (32 atoms, 385 k-points) on 16 vCPUs (AMD EPYC), summing to 15 min.", "r²SCAN single point, 3 runs (spin-polarised, cell with vacuum): from 6.7 min (160 atoms, 8 k-points) to 11 min (96 atoms, 35 k-points) on 32 vCPUs (AMD EPYC), summing to 28 min.", "r²SCAN single point, out of memory, 6 runs (spin-polarised, cell with vacuum): from 4 s (96 atoms, 35 k-points) to 27 s (288 atoms, 12 k-points) on 32 vCPUs, summing to 52 s.", "r²SCAN single point, out of memory, 2 runs (160 atoms, 28 k-points, spin-polarised, cell with vacuum): 22 to 28 s each on 16 vCPUs (AMD EPYC).", "r²SCAN relaxation in a fixed cell (64 atoms, 6 k-points, spin-polarised, cell with vacuum, 5 steps): 22 min on 16 vCPUs (AMD EPYC).", "r²SCAN relaxation in a fixed cell (64 atoms, 20 k-points, spin-polarised, cell with vacuum, 6 steps): 87 min on 32 vCPUs (AMD EPYC).", "r²SCAN relaxation in a fixed cell, with its SCF unconverged (64 atoms, 20 k-points, spin-polarised, cell with vacuum, 3 steps): 1.8 h on 16 vCPUs (AMD EPYC).", "r²SCAN relaxation in a fixed cell (96 atoms, 20 k-points, spin-polarised, cell with vacuum, 5 steps): 11 min on 32 vCPUs (AMD EPYC).", "HSE06 single point with band energies, 2 runs (32 atoms, 18 k-points, spin-polarised): 3.0 min (bands at 7 k-points) and 4.5 min (bands at 6 k-points) on 32 vCPUs (AMD EPYC).", "PBEsol+U single point, 6 runs (32 atoms, 6 k-points, spin-polarised): 26 s to 1.7 min each on 4 vCPUs (AMD EPYC), summing to 5.6 min.", "PBEsol+U search for the lowest filling of the orbitals (32 atoms, 6 k-points, spin-polarised, light settings): 4.0 min on 4 vCPUs (AMD EPYC).", "PBEsol+U single point (32 atoms, 6 k-points, spin-polarised): 1.7 min on 4 vCPUs (AMD EPYC).", "HSE06 single point with band energies, with its SCF unconverged (32 atoms, 18 k-points, bands at 6 k-points, spin-polarised): 3.0 min on 32 vCPUs (AMD EPYC).", "HSE06 single point with band energies (32 atoms, 18 k-points, bands at 6 k-points, spin-polarised): 22 min on 32 vCPUs (AMD EPYC).", "r²SCAN single point with band energies, 2 runs (32 atoms, bands at 1 k-point, spin-polarised): 20 s (18 k-points) and 41 s (40 k-points) on 16 vCPUs (AMD EPYC).", "HSE06 single point, with its SCF unconverged (64 atoms, 6 k-points, spin-polarised, cell with vacuum): 8.3 min on 32 vCPUs (AMD EPYC).", "HSE06 single point, unfinished (64 atoms, 6 k-points, spin-polarised, cell with vacuum): 5.0 h on 32 vCPUs (AMD EPYC).", "Together these used 1173 vCPU-hours."]}}